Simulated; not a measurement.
{"formula": "SrCrO4", "space_group": "I4_1/a", "property": "point defect", "of": {"defect": "La on Sr's site"}, "method": {"name": "r²SCAN supercell at one k-point, searched from several starting structures in PBEsol, corrected for its size, and set against HSE06's band edges", "program": "VASP 6.6.1, with our DFT code for the band edges and the permittivity, and pydefect 0.10.1 for the correction"}, "notes": ["Charges from +1 to −1 were calculated, in a supercell of 60 atoms whose images lie 10.3 Å apart. There, at one mean-value k-point, away from Γ, VASP relaxed nine defect structures with PBEsol, and then, with r²SCAN, the best at each charge that the defect held. A relaxation stops, often at its first step in the second functional, once it is predicted to gain under 4 meV more in the first or 8 meV in the second, and that gain is counted. One that runs out of steps may have up to 50 meV left. The size correction (after Kumagai and Oba) uses a static permittivity of 8.1 to 12.0 by axis.", "Only the nearest neighbours are listed, so longer bonds may be left out. In such a compound of Cr, HSE06's gap may be too wide as well as too narrow, and the levels' depths err with it. The edges' error also passes into the formation energies of charged states, and of those with a shallow or localised carrier.", "The remaining notes are on the crystal's structure and ground state.", "In a chromate or an alkali metal's vanadate, the gap in r²SCAN can be too wide, as four were by 15 to 23% in our tests."], "caution": "Some of these results are doubtful; see the notes after them.", "structure": {"origin_choice": 2, "cell": {"a": 5.189, "c": 12.325}, "sites": [["Sr", "4a", 0, 0.25, 0.125], ["Cr", "4b", 0, 0.25, 0.625], ["O", "16f", 0.1067, 0.0101, 0.6995]], "relaxed_in": "r²SCAN", "starting_structure": "a calculated one from the Open Quantum Materials Database"}, "values": {"host_band_gap_eV": 3.85, "stable_charges": [1, 0], "further_charges_may_be_stable": true, "transition_levels": [{"charges": "+1/0", "above_valence_band_eV": 2.79, "below_conduction_band_eV": 1.06, "kind": "electron localised at the defect"}], "formation_energy_with_fermi_level_at_valence_band_top_eV": {"+1": -2.83, "0": -0.04}, "formation_energy_with_fermi_level_in_mid_gap_eV": -0.9, "growth_for_these_energies": {"favours_the_defect": "most", "chemical_potentials_from_elements_at_0_K_eV": {"La": -8.1, "Sr": -6.32}, "in_equilibrium_with": ["O₂ gas at 1000 K and 1 bar", "solid LaCrO₃ from the Materials Project"]}, "unpaired_electrons": {"+1": 0, "0": 1}, "capture_of_a_carrier": {"charge_before": 0, "captures": "hole", "zero_phonon_line_eV": 2.79, "relaxation_energy_eV": 0.88, "mean_phonon_energy_meV": 78, "huang_rhys_factor": 11.4, "classical_barrier_to_nonradiative_capture_eV": 1.03, "emission_peak_if_radiative_eV": 1.91, "emission_width_at_300_K_eV": 0.65}}, "ground_state": {"method": "r²SCAN", "program": "our DFT code", "energy_above_hull_meV_per_atom": 14, "magnetic_order": "none"}, "notes_on_the_results": {"notes": ["Aligned by the mean electrostatic potential, HSE06's valence-band top lies 0.68 eV below r²SCAN's, and its conduction-band bottom 0.47 eV above r²SCAN's, whose gap is 2.70 eV with the supercell's settings. Unless it is said below, a deep level stays put while those edges move, so its depth changes by that edge's shift.", "At the level (+1/0) the electron is localised on a single Cr (one with 4 O neighbours). Its energy is taken from the orbital that it fills, in the distorted cell with that orbital empty, since r²SCAN would spread it out, and moves with the conduction-band bottom from r²SCAN to HSE06. It isn't known whether the defect can turn negative, since no starting structure put a second electron into the first one's distortion.", "At a charge of +1, it has 8 O at 2.52 Å, where Sr had 8 O at 2.61 Å. At a charge of 0 the defect has the localised electron. 69% of its orbital is on one Cr, with 22% in all on three O nearby. The Cr's 4 bonds to O, of 1.64 to 1.67 Å, lengthen by 0.05 Å.", "At a charge of 0 the defect can capture a hole from the valence-band top, which frees 2.79 eV. The atoms then move, by 2.5 amu^½ Å in mass-weighted distance, and give 0.88 eV to phonons, so the emission peaks at 1.91 eV. Of that relaxation, 0.34 eV is the correction for the cell's size, mostly for the ions' polarisation beyond it. The motion and its forces are only those within the cell. By the forces that set off that motion, the phonons' mean energy is 78 meV, and so the Huang–Rhys factor is 11. That makes the band 0.62 eV wide at half its height in the cold, and 0.65 eV at 300 K. The two states' parabolas cross 1.0 eV up, which is the classical barrier to capture without light. Any error in HSE06's gap passes into these energies. Stiff modes rule the phonons' mean energy, so the Huang–Rhys factor is a lower bound. The hole is taken from its band's edge, though by this method it first traps itself in this crystal, by 0.45 eV, which would lower the zero-phonon line by as much. In our tests in GaN, this method's emission peaks were 0.15 to 0.9 eV too low.", "Where La has a partly filled d or f shell, its levels are less sure, since r²SCAN misplaces such a shell. At a charge of −1 the extra electrons spread widely from each of the search's usual starting structures that settled in PBEsol, whose conduction band lies too low. So three distorted starting structures were relaxed again at a k-point where that band lies 0.12 eV higher. None gave a settled structure with those electrons localised in the gap. A DX centre isn't ruled out.", "By this method an electron also traps itself in the perfect crystal, by 0.63 eV, so no more than the rest of its depth binds it to the defect.", "O₂ is taken as no richer than at 1000 K and 1 bar, and all else is at 0 K. With the Fermi level less than 2.83 eV above the valence-band top its energy is below zero, so it would form until it had pushed the Fermi level back. When neutral it costs about nothing, so it mixes freely with the host.", "The remaining notes are on the crystal's structure and ground state.", "The crystal lies 14 meV per atom above another structure of this formula, a measured one (COD 9014695) in space group P2_1/c."], "on_the_method": {"known_error": "Twenty donors' levels were 0.15 eV from measured ones on average, but the seven deeper than 0.1 eV were 0.4 off and the worst 1.4; formation energies were 0.5 eV off for Schottky and Frenkel pairs, nearly all in halides, and a like calculation of neutral oxygen vacancies was 0.8 eV off."}}, "run_times": {"this_property": ["Our DFT code, r²SCAN single point (12 atoms, 75 k-points): 6 s on 4 vCPUs (Intel Xeon 6975P-C).", "Our DFT code, HSE06 single point with band energies (12 atoms, 75 k-points, bands at 2 k-points): 30 s on 16 vCPUs (Intel Xeon).", "Our DFT code, r²SCAN single point with band energies (12 atoms, 128 k-points, bands at 4 k-points): 11 s on 4 vCPUs (Intel Xeon).", "Our DFT code, r²SCAN DFPT Γ-point phonons, permittivity and Born charges with their ground state (12 atoms, 128 k-points, further k-points of its own for the field's response): 23 s on 16 vCPUs (AMD EPYC).", "pydefect, finite-size charge corrections, 13 runs: 2 to 3 s each on 4 vCPUs, summing to 28 s.", "Its runs, timed or not, include those on the perfect crystal, and any on an element, but not those behind its hull of competing phases."]}}